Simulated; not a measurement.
{"formula": "La2Fe2I", "space_group": "P6_3/mmc", "property": "magnetic moments under pressure", "method": {"name": "r²SCAN+rVV10, from cells of slightly less and more volume with the shape and atoms relaxed, at 0 K", "program": "dft", "known_error": "In our tests of r²SCAN on three strongly magnetic metals, the net moment's fall with pressure was within 12% of the measured one in two of them, but three times too small in YFe₂, and in 29 crystals whose d ln m/d ln V was 1 or more, another meta-GGA found no magnetic order in half, and typically differed by a factor of two in the rest."}, "notes": ["The values leave out spin–orbit coupling.", "The remaining notes are on the crystal's structure and ground state.", "A non-collinear magnetic order, of which none was calculated, may be lower.", "r²SCAN+rVV10 can give a metal moments that are too large, or that the real one lacks, and can choose the wrong order.", "r²SCAN puts the magnetic metals Cr, Fe and Co too low in energy beside many of their compounds, so this crystal's energy above the hull may be too high."], "caution": "The crystal's structure or ground state is in some doubt; see the notes after the results.", "structure": {"cell": {"a": 4.14, "c": 17.938}, "sites": [["La", "4e", 0, 0, 0.107], ["Fe", "4f", "1/3", "2/3", 0.5027], ["I", "2c", "1/3", "2/3", 0.25]], "relaxed_in": "r²SCAN+rVV10", "starting_structure": "a measured one from the Crystallography Open Database"}, "values": {"log_moment_slope_with_log_volume": 1.08, "hydrostatic_bulk_modulus_GPa": 50.0}, "ground_state": {"method": "r²SCAN+rVV10", "program": "dft", "energy_above_hull_meV_per_atom": 71, "magnetic_order": "antiferromagnetic"}, "notes_on_the_results": {"notes": ["With 2% less and more volume (steps of 0.02 in ln V), and the shape and atoms relaxed, in the same magnetic order, the pressure changes by +1.05 and −0.95 GPa, which is a bulk modulus of 50.0 GPa. Each 1% of volume changes a by 0.32% and c by 0.36%.", "The integral of the spin density's size, which is 1.18 μB per atom, changes by −2.19% when squeezed and by +2.13% when stretched, so d ln m/d ln V is 1.08.", "The remaining notes are on the crystal's structure and ground state.", "In its magnetic order, a distortion strains the crystal by up to 0.8% and shifts atoms by up to 0.01 Å, which is averaged out in the structure that is given."]}, "run_times": {"this_property": ["r²SCAN+rVV10 relaxation in a fixed cell, 8 runs (20 atoms, 160 k-points, spin-polarised): from 67 s (2 steps) to 2.0 min (4 steps) on 16 vCPUs (AMD EPYC), summing to 12 min."]}}